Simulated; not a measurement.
{"formula": "RbTi2Cl7", "space_group": "P2_1/m", "property": "relaxed structure and formation energy", "method": {"name": "r²SCAN+U+rVV10 (U = 1.4 eV on Ti)", "program": "dft", "known_error": "On oxides and halides with a U in our tests, it missed measured formation enthalpies by 0.03 eV per atom and volumes by 2% on average. Its competing phases and elements may have used any of our builds. Put on one zero, their energies agreed within 0.13 meV per atom in nine of ten, but about one magnetic run in fifty ended in another state."}, "notes": ["A learned potential took the relaxation's first steps, and DFT finished it. No distortion of lower symmetry was looked for, except any that an order of spins or orbitals brings, so the crystal may be unstable against one.", "The hull is built from a list of measured and predicted phases of these elements, in the same method. Most of those were relaxed by a learned potential and then loosely by DFT, which in a few left the potential's cell as it was.", "The energies of the metals with a U, and of O₂, F₂ and Cl₂, each have a shift that is fitted to measured formation enthalpies.", "A label such as Cl1 counts that element's sites, in the structure's order.", "The formation energy is relative to bcc Rb, Ti's fitted energy and Cl₂'s fitted energy.", "Our list of phases has no other structure of this formula, so none was compared.", "In our tests on five chlorides and bromides, the gap in r²SCAN with a U was up to 1.5 eV too narrow.", "r²SCAN+U+rVV10 can choose the wrong magnetic order, or give one to a crystal that really has none.", "A U can give moments to a compound with one d electron that really has none, as it does the metal SrVO₃, and VO₂, whose ions really pair."], "caution": "Some of these results are doubtful; see the notes after them.", "values": {"formation_energy_eV_per_atom": -2.007, "energy_above_hull_meV_per_atom": 0, "band_gap_eV": 1.88, "gap_is_direct": true, "least_direct_gap_eV": 1.88, "density_g_per_cm3": 2.8, "volume_Å3_per_atom": 25.45, "magnetic_order": "antiferromagnetic", "kind_of_order_is_decided_in_this_method": true, "net_moment_μB_per_formula_unit": 0.0, "dimensions_of_bonding": 3, "is_polar": false, "nearest_neighbours_Å": {"Ti–Cl": 2.27, "Rb–Cl": 3.47}, "neighbours": {"Rb": "12 Cl at 3.47 to 3.67 Å [RbCl₁₂ anticuboctahedron]", "Ti": "6 Cl at 2.27 to 2.52 Å [TiCl₆ octahedron, uneven bonds, angles 80 to 98°]", "Cl1, Cl2 and Cl3": "2 Ti at 2.48 to 2.52 Å (81 to 82° apart) and 2 Rb at 3.54 to 3.67 Å", "Cl4": "1 Ti at 2.27 Å and 2 Rb at 3.47 and 3.60 Å", "Cl5": "2 Ti at 2.44 Å (91° apart) and 1 Rb at 3.61 Å"}, "shortest_distances_of_other_pairs_Å": {"Ti–Ti": 3.26}, "lowest_mixture_of_other_formulas": [{"formula": "TiCl3", "space_group": "P-1", "share_of_atoms": 0.533, "formation_energy_eV_per_atom": -1.898, "structure_is_from": "the Materials Project"}, {"formula": "Rb3Ti2Cl9", "space_group": "Cmc2_1", "share_of_atoms": 0.467, "formation_energy_eV_per_atom": -2.116, "structure_is_by_analogy": true}], "energy_above_that_mixture_meV_per_atom": -7}, "structure": {"cell": {"a": 6.205, "b": 11.609, "c": 7.067, "beta": 90.71}, "sites": [["Rb", "2e", 0.0594, 0.25, 0.3655], ["Ti", "4f", 0.4032, 0.1094, 0.8525], ["Cl", "2e", 0.1005, 0.25, 0.8661], ["Cl", "2e", 0.5569, 0.25, 0.6259], ["Cl", "2e", 0.5566, 0.25, 0.0897], ["Cl", "4f", 0.2428, 0.4991, 0.6242], ["Cl", "4f", 0.2632, 0.4992, 0.1197]], "relaxed_in": "r²SCAN+U+rVV10 (U = 1.4 eV on Ti)", "before_relaxation": {"source": "a guess, made by putting other elements into another crystal's structure, and relaxing or resizing it with learned potentials", "space_group": "P2_1/m", "cell": {"a": 6.44, "b": 11.139, "c": 7.181, "beta": 93.52}, "sites": [["Rb", "2e", 0.0841, 0.25, 0.3836], ["Ti", "4f", 0.4163, 0.1003, 0.8873], ["Cl", "2e", 0.1262, 0.25, 0.8969], ["Cl", "2e", 0.543, 0.25, 0.6606], ["Cl", "2e", 0.5758, 0.25, 0.1121], ["Cl", "4f", 0.2393, 0.5001, 0.6523], ["Cl", "4f", 0.2625, 0.5009, 0.1333]]}}, "notes_on_the_results": {"notes": ["Through its 6 Cl, Ti shares a face with 1 Ti, and an edge with 1 Ti. That count leaves out Rb.", "Occupations of the d shells' natural orbitals, out of 1 for each spin, with U = 1.4 eV on Ti: Ti, majority 0.98, 0.29, 0.21, 0.13, 0.12 and minority 0.24, 0.20, 0.10 × 2, 0.06.", "The electrons with a U may settle in several states, and this is the lowest that a search found in this cell.", "The band gap is direct, at a point near k = (0.22, 0, 0). The valence bands are as high at the zone-boundary point k = (0, 0, 0.5), to within 0.01 eV. The conduction bands are as low at the zone-boundary point k = (0.5, 0.5, 0), to within 0.01 eV. Here k is in the reciprocal axes of the conventional cell."]}, "run_times": {"relaxation_and_ground_state": ["The learned potential PET-MAD, first guess at the structure, which DFT may not use (20 atoms): 14 s on 4 vCPUs (AMD EPYC).", "r²SCAN+U+rVV10 single point, 20 runs (spin-polarised): from 7 s (20 atoms, 16 k-points, light settings) to 60 s (20 atoms, 72 k-points) on 16 vCPUs, summing to 7.3 min.", "r²SCAN+U+rVV10 single point, 3 runs (20 atoms, light settings): from 10 s (16 k-points) to 38 s (12 k-points, spin-polarised) on 4 vCPUs, summing to 78 s.", "r²SCAN+U+rVV10 search for the lowest filling of the orbitals, 2 runs (20 atoms, 6 k-points, spin-polarised, light settings): 57 s to 20 min each on 4 vCPUs (Intel Xeon).", "r²SCAN+U+rVV10 single point (20 atoms, 18 k-points, spin-polarised): 23 s on 16 vCPUs (AMD EPYC).", "r²SCAN+U+rVV10 relaxation, 2 runs (20 atoms, spin-polarised): 17 s (18 k-points, 8 steps) and 45 s (16 k-points, 6 steps) on 16 vCPUs.", "r²SCAN+U+rVV10 single point with band energies, 2 runs (20 atoms, 72 k-points, spin-polarised): 63 s (bands at 42 k-points) and 1.9 min (bands at 76 k-points) on 16 vCPUs (Intel Xeon).", "Together these used 4.6 vCPU-hours."]}}